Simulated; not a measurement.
{"case": "P in place of Si at the interface of β-Si₃N₄ on Si(111)", "method": "The results below are calculated by density functional theory, and not measured. Each follows the name of its functional. The learned potential PET-MAD relaxed 277 starting structures. From its lowest and displacements of the best, r²SCAN in our DFT code (PAW, 500 eV, Gaussian smearing of 0.1 eV) relaxed 27 to 0.02 eV/Å on a shifted 3×3 k-mesh, and gave the listed sites' values on 6×6. The slab has a dipole correction. Its two ends are held, at the distance that PET-MAD's relaxation or else the clean cell gave, unless r²SCAN's stress across it was over 0.3 GPa and so reset that. HSE06, also in our DFT code, ran on the whole cell at r²SCAN's structures. Its value is its difference from r²SCAN on 3×3, added to r²SCAN's. Taking that on 2×2 instead moves the energies and shifts that are given by up to 0.07 eV. Band edges are the bulk crystal's in the same functional, placed in the cell by the potential at its atoms. A site has spin only where a moment is given, but HSE06 also allows it on the others that have no wide gap. Nothing has spin–orbit coupling.", "check_against_measurements": "This method failed its check against measurements: at Si/SiO₂, r²SCAN missed six segregation energies from silicon's interior by 0.46 eV (root mean square), binding all five donors and acceptors 0.4 to 0.5 eV too weakly, and HSE06 did no better. Four energies that involve the oxide's interior put the dopant 2.5 to 4.6 eV too high there, and five potential steps missed measured changes in the band offset, mostly at unknown densities of dopant, by 1.06 eV, against 0.64 eV for guessing no change. No measurement tested the offsets themselves, which site is lowest, or any interface but SiO₂ on Si and on SiC.", "numerical_checks": "In 13 cases at insulators, r²SCAN single points in VASP came within 0.06 eV of our DFT code's for one segregation energy each and any shift, and a finer k-mesh moved those by up to 0.03 eV. A longer search found one lower site for that energy, of N by 0.18 eV, and a form of Se in Si that only a dense sheet can take.", "limits": "This is one ordered interface at 0 K, with one dopant atom in each cell. It has no steps, dislocations, vacancies, clusters or second phases, which can dominate a real sample, and nothing tests whether so much of the dopant would dissolve.", "interface": "Calculated figures here are r²SCAN's, unless another method is named. The slab has 32 Å of Si(111), at r²SCAN's lattice constant (a = 5.444 Å), under 14 Å of β-Si₃N₄. The β-Si₃N₄ is stretched by 1.2% in the plane. It is a (0001) film, with one cell on 2×2 of silicon's, and three more Si and two more N atoms join the two crystals. No bond dangles, and hydrogen closes both outer faces. The cell has six Si atoms that bond both to N and to the semiconductor, with which they are counted. They lie over 3.2 Å of height, and of them one has one N neighbour, two have two N neighbours and three have three N neighbours. Five N atoms each bridge two or three of them. The joint is strained, with Si–Si bonds of 2.29 to 2.52 Å and distorted angles, so a dopant can gain by easing it. Joints of 16 compositions were annealed by switching bonds under a model of springs. The learned potential PET-MAD picked and annealed eight fully bonded ones, and this was the lowest of those in r²SCAN, by 0.54 eV a cell. It is a model, and not a measured structure. It was relaxed in r²SCAN with its top free, and its outer atoms at both ends are held from then on. Two dozen coolings of 3 ps with PET-MAD, which began at 700 to 1900 K, all returned to it.", "definitions": "The segregation energy is that of the cell with P on the lowest site found at the interface, less that with it on the lowest found in one side's interior, both in place of Si. It is negative where the dopant prefers the interface, which reaches from about 4.0 Å under the boundary to 2.8 Å over it. The boundary is the height at which Si, below, meets β-Si₃N₄. The energies in sites count from that lowest site at the interface. Every cell is neutral and has one dopant, so in an interior too the dopants form a sheet. Its carriers can pass to the other side, 1 to 2 nm away, so that reference isn't a bulk crystal's at a set Fermi level. The shift, or potential step, is the rise that the dopant gives to the bands of β-Si₃N₄ against those of Si, from the electrostatic potential at each side's deep atoms. An offset is the edge of β-Si₃N₄ less that of Si. P was also tried in place of N or as an interstitial, with DFT only where the potential put that near the lowest. Sites that replace different atoms are compared at the chemical potentials that the crystals Si and Si₃N₄ set.", "warnings": ["There is no value at a lower density, so how far the results are from a lone dopant's is untested.", "Some of these results are doubtful; see the notes after them."], "dopant_density_in_1e14_per_cm2": 1.95, "segregation_energy_eV": {"from the interior of Si": {"r2SCAN": -0.19, "HSE06": -0.25}, "from the interior of β-Si₃N₄": {"r2SCAN": null, "HSE06": null}}, "potential_step_eV": {"r2SCAN": 0.05, "HSE06": 0.06}, "lowest_site_at_the_interface": {"relaxed_in": "r2SCAN", "place": "the third atomic layer of Si", "sort": "in place of Si", "height_over_the_boundary_A": -3.7, "neighbours": "3 Si at 2.29 to 2.34 Å", "replaces_atom": 5, "moment_muB": {"r2SCAN": 1.0}}, "partition_energy_eV": {"inside β-Si₃N₄ less inside Si": {"r2SCAN": null, "HSE06": null}}, "band_offsets_eV": {"r2SCAN": {"clean": {"valence": -1.01, "conduction": 3.31}, "doped": {"valence": -0.96, "conduction": 3.36}}, "HSE06": {"clean": {"valence": -1.31, "conduction": 3.44}, "doped": {"valence": -1.25, "conduction": 3.5}}}, "over_all_sorts_of_site_in_r2SCAN": {"lowest_sort": {"at the interface": "in place of N", "inside Si": "in place of Si", "inside β-Si₃N₄": "in place of N"}, "segregation_energy_eV": {"from the interior of Si": -0.65, "from the interior of β-Si₃N₄": -2.8}, "potential_step_eV": -0.06}, "sites": [{"relaxed_in": "r2SCAN", "place": "the interior of Si", "sort": "in place of Si", "height_over_the_boundary_A": -15.4, "neighbours": "4 Si at 2.33 to 2.37 Å", "replaces_atom": 33, "counts_as_the_interface": false, "energy_eV": {"r2SCAN": 0.19, "HSE06": 0.25}}, {"relaxed_in": "r2SCAN", "place": "the sixth atomic layer of Si", "sort": "in place of Si", "height_over_the_boundary_A": -9.2, "neighbours": "4 Si at 2.31 to 2.38 Å", "replaces_atom": 17, "counts_as_the_interface": false, "energy_eV": {"r2SCAN": 0.17}, "raises_the_upper_ends_levels_against_the_lowers_by_eV": {"r2SCAN": -0.24}}, {"relaxed_in": "r2SCAN", "place": "the third atomic layer of Si", "sort": "in place of Si", "height_over_the_boundary_A": -3.8, "neighbours": "4 Si at 2.27 to 2.40 Å", "replaces_atom": 7, "counts_as_the_interface": true, "energy_eV": {"r2SCAN": 0.05, "HSE06": 0.11}, "potential_step_eV": {"r2SCAN": -0.44, "HSE06": -0.43}}, {"relaxed_in": "r2SCAN", "place": "the third atomic layer of Si", "sort": "in place of Si", "height_over_the_boundary_A": -3.7, "neighbours": "3 Si at 2.29 to 2.34 Å", "replaces_atom": 5, "moment_muB": {"r2SCAN": 1.0}, "counts_as_the_interface": true, "energy_eV": {"r2SCAN": 0.0, "HSE06": 0.0}, "potential_step_eV": {"r2SCAN": 0.05, "HSE06": 0.06}}, {"relaxed_in": "r2SCAN", "place": "the second atomic layer of Si", "sort": "in place of Si", "height_over_the_boundary_A": -3.0, "neighbours": "4 Si at 2.26 to 2.41 Å", "replaces_atom": 3, "counts_as_the_interface": true, "energy_eV": {"r2SCAN": 0.07}, "potential_step_eV": {"r2SCAN": -0.6}}, {"relaxed_in": "r2SCAN", "place": "the second atomic layer of Si", "sort": "in place of Si", "height_over_the_boundary_A": -3.0, "neighbours": "4 Si at 2.28 to 2.47 Å", "replaces_atom": 1, "counts_as_the_interface": true, "energy_eV": {"r2SCAN": 0.14}, "potential_step_eV": {"r2SCAN": -0.6}}, {"relaxed_in": "r2SCAN", "place": "the first atomic layer of Si", "sort": "in place of Si", "height_over_the_boundary_A": -3.0, "neighbours": "3 Si at 2.31 to 2.35 Å", "replaces_atom": 4, "moved_off_that_site_A": 0.6, "moment_muB": {"r2SCAN": 1.0}, "counts_as_the_interface": true, "energy_eV": {"r2SCAN": 0.66}, "potential_step_eV": {"r2SCAN": 0.86}}, {"relaxed_in": "r2SCAN", "place": "the interface", "sort": "in place of N", "height_over_the_boundary_A": -1.2, "neighbours": "3 Si at 2.17 to 2.29 Å", "replaces_atom": 165, "moved_off_that_site_A": 0.6, "counts_as_the_interface": true, "energy_eV": {"r2SCAN": -0.46, "HSE06": -0.53}, "potential_step_eV": {"r2SCAN": -0.06, "HSE06": -0.05}}, {"relaxed_in": "r2SCAN", "place": "the interior of β-Si₃N₄", "sort": "in place of N", "height_over_the_boundary_A": 6.4, "neighbours": "3 Si at 2.09 to 2.12 Å", "replaces_atom": 118, "moved_off_that_site_A": 0.8, "counts_as_the_interface": false, "energy_eV": {"r2SCAN": 2.34}}, {"relaxed_in": "r2SCAN", "place": "the interior of β-Si₃N₄", "sort": "in place of Si", "height_over_the_boundary_A": 6.4, "neighbours": "4 N at 1.64 to 1.68 Å", "replaces_atom": 115, "counts_as_the_interface": false, "energy_eV": {"r2SCAN": 4.21}, "raises_the_upper_ends_levels_against_the_lowers_by_eV": {"r2SCAN": -2.77}}], "change_in_an_electrons_potential_energy": {"about": "In r²SCAN, with the dopant on that lowest site: the median over the other atoms in slices of 4 Å, against the deep atoms of Si.", "height_over_the_boundary_A": [-31, -26, -22, -18, -14, -9, -6, -2, 2, 6, 10, 13], "eV": [0.0, 0.0, 0.0, 0.0, 0.0, -0.01, -0.01, 0.04, 0.05, 0.04, 0.04, 0.05]}, "why_null": ["For r²SCAN's segregation energy from β-Si₃N₄, HSE06's segregation energy from β-Si₃N₄, r²SCAN's partition energy and HSE06's partition energy: inside β-Si₃N₄ the dopant trades charge with Si, so that its energy there is largely that of charging the slab, and depends on its depth."], "structures": {"about": "Cartesian positions in Å, both relaxed in r²SCAN. The doped one has the lowest site at the interface, and began from PET-MAD's relaxed structure. Atoms count from 1.", "cell": [[7.6995, 0.0, 0.0], [-3.8497, 6.668, 0.0], [0.0, 0.0, 61.1867]], "boundary_z": 39.87, "held_atoms": [73, 74, 75, 76, 77, 78, 79, 80, 81, 82, 83, 84, 141, 142, 143, 144, 145, 146, 147, 148, 149, 150, 151, 152, 153, 154, 155, 156, 157, 158, 159, 160], "clean": ["Si 3.750 6.502 36.898", "Si 1.834 3.256 37.128", "Si -1.884 3.463 36.876", "Si 4.065 0.422 37.295", "Si 0.085 4.709 36.473", "Si 3.756 4.308 36.188", "Si 5.876 1.226 36.055", "Si 1.916 1.044 36.370", "Si 0.034 4.540 34.046", "Si 3.810 4.381 33.852", "Si 5.803 1.128 33.760", "Si 1.950 1.069 33.980", "Si 3.827 2.180 33.062", "Si 1.927 5.553 33.076", "Si -1.929 5.529 33.172", "Si 0.065 2.290 33.196", "Si 3.839 2.201 30.722", "Si 1.928 5.550 30.732", "Si -1.918 5.542 30.802", "Si 0.041 2.255 30.815", "Si 0.018 0.019 30.022", "Si 1.936 3.336 29.940", "Si -1.910 3.323 30.006", "Si -0.007 6.646 29.961", "Si 0.014 0.008 27.652", "Si 1.931 3.332 27.596", "Si -1.912 3.328 27.642", "Si -0.001 6.655 27.609", "Si 0.001 4.437 26.823", "Si 3.866 4.452 26.853", "Si 5.783 1.106 26.852", "Si 1.930 1.107 26.827", "Si 0.003 4.440 24.470", "Si 3.862 4.448 24.491", "Si 5.783 1.108 24.491", "Si 1.929 1.107 24.473", "Si 3.858 2.223 23.704", "Si 1.933 5.554 23.701", "Si -1.920 5.554 23.686", "Si 0.004 2.217 23.690", "Si 3.857 2.222 21.344", "Si 1.932 5.554 21.342", "Si -1.921 5.554 21.332", "Si 0.004 2.219 21.334", "Si -3.846 6.665 20.548", "Si 1.930 3.332 20.555", "Si -1.921 3.331 20.549", "Si 3.856 -0.001 20.555", "Si -3.847 6.666 18.192", "Si 1.929 3.332 18.197", "Si -1.921 3.332 18.193", "Si 3.855 -0.001 18.197", "Si 0.004 4.444 17.411", "Si 3.853 4.443 17.407", "Si 5.778 1.110 17.407", "Si 1.929 1.110 17.410", "Si 0.003 4.444 15.053", "Si 3.852 4.444 15.051", "Si 5.777 1.110 15.050", "Si 1.928 1.110 15.052", "Si 3.852 2.222 14.265", "Si 1.927 5.556 14.265", "Si -1.923 5.556 14.266", "Si 0.002 2.222 14.266", "Si 3.851 2.222 11.908", "Si 1.926 5.556 11.908", "Si -1.924 5.556 11.909", "Si 0.001 2.222 11.909", "Si -3.849 6.668 11.123", "Si 1.925 3.334 11.122", "Si -1.924 3.334 11.123", "Si 0.001 6.668 11.123", "Si 0.000 0.000 8.771", "Si 1.925 3.334 8.771", "Si -1.925 3.334 8.771", "Si 3.850 0.000 8.771", "Si 0.000 4.445 7.985", "Si 3.850 4.445 7.985", "Si 5.775 1.111 7.985", "Si 1.925 1.111 7.985", "H 0.000 4.445 6.500", "H 3.850 4.445 6.500", "H 5.775 1.111 6.500", "H 1.925 1.111 6.500", "N -0.601 5.926 40.351", "Si 1.660 0.026 40.510", "Si -0.329 4.212 40.524", "Si 4.643 0.295 40.396", "N 1.841 1.785 40.520", "N -1.924 3.444 40.427", "N 2.351 6.130 40.413", "N 3.290 3.790 41.828", "Si 4.868 3.040 41.846", "Si 3.110 5.524 41.881", "Si 1.897 2.754 41.949", "N 4.636 1.298 41.854", "N -2.985 6.196 41.982", "N 0.486 3.797 42.011", "N -0.580 5.993 43.371", "Si 1.681 0.035 43.406", "Si -0.401 4.257 43.404", "Si 4.672 0.362 43.332", "N 1.861 1.775 43.391", "N -1.989 3.513 43.326", "N 2.256 6.024 43.329", "N 3.257 3.786 44.790", "Si 4.857 3.077 44.784", "Si 3.063 5.522 44.795", "Si 1.855 2.746 44.830", "N 4.685 1.336 44.786", "N -3.041 6.238 44.834", "N 0.427 3.757 44.846", "N -0.599 6.004 46.270", "Si 1.652 0.035 46.279", "Si -0.407 4.268 46.277", "Si 4.655 0.375 46.244", "N 1.832 1.775 46.274", "N -2.002 3.548 46.244", "N 2.226 6.023 46.242", "N 3.245 3.786 47.701", "Si 4.844 3.085 47.691", "Si 3.049 5.521 47.696", "Si 1.842 2.749 47.714", "N 4.672 1.344 47.695", "N -3.055 6.238 47.717", "N 0.419 3.768 47.722", "N -0.608 6.008 49.181", "Si 1.641 0.042 49.166", "Si -0.417 4.271 49.164", "Si 4.650 0.377 49.149", "N 1.816 1.782 49.157", "N -2.011 3.550 49.142", "N 2.221 6.024 49.141", "N 3.239 3.787 50.614", "Si 4.837 3.082 50.588", "Si 3.050 5.524 50.590", "Si 1.830 2.755 50.600", "N 4.668 1.338 50.598", "N -3.054 6.247 50.609", "N 0.404 3.774 50.611", "N -0.613 6.010 52.189", "Si 1.636 0.048 52.069", "Si -0.424 4.271 52.068", "Si 4.649 0.376 52.059", "N 1.835 1.779 52.029", "N -2.022 3.577 52.020", "N 2.199 6.006 52.019", "N 3.236 3.788 53.620", "Si 4.842 3.139 53.479", "Si 2.994 5.503 53.480", "Si 1.870 2.722 53.487", "N 4.684 1.425 53.425", "N -3.141 6.222 53.433", "N 0.465 3.716 53.435", "H 5.633 3.572 54.653", "H 2.220 5.972 54.652", "H 1.851 1.821 54.662", "H 4.389 0.978 54.283", "H -2.613 6.195 54.294", "H 0.223 4.189 54.295", "Si 3.565 6.655 39.203", "Si 0.991 2.719 39.279", "Si 5.759 2.483 38.946", "N -0.389 1.714 38.982", "N 4.589 1.159 38.896"], "doped": ["Si 3.715 6.367 36.921", "Si 1.724 3.112 37.014", "Si -1.929 3.256 36.768", "Si 4.006 0.379 37.506", "P -0.035 4.418 36.203", "Si 3.691 4.182 36.155", "Si 5.767 0.986 36.096", "Si 1.891 0.864 36.379", "Si -0.063 4.139 33.919", "Si 3.733 4.168 33.823", "Si 5.679 0.837 33.792", "Si 1.899 0.809 33.985", "Si 3.750 1.949 33.062", "Si 1.817 5.276 33.055", "Si -1.991 5.273 33.143", "Si -0.032 1.913 33.135", "Si 3.768 1.974 30.717", "Si 1.842 5.309 30.711", "Si -1.984 5.309 30.774", "Si -0.042 1.976 30.769", "Si -0.060 -0.243 29.977", "Si 1.855 3.093 29.931", "Si -1.980 3.087 29.987", "Si -0.079 6.424 29.940", "Si -0.054 -0.216 27.616", "Si 1.864 3.119 27.583", "Si -1.977 3.119 27.622", "Si -0.065 6.452 27.589", "Si -0.062 4.234 26.810", "Si 3.799 4.235 26.826", "Si 5.720 0.901 26.830", "Si 1.863 0.900 26.808", "Si -0.051 4.264 24.457", "Si 3.805 4.265 24.468", "Si 5.728 0.931 24.471", "Si 1.874 0.929 24.455", "Si 3.804 2.046 23.683", "Si 1.879 5.381 23.684", "Si -1.974 5.380 23.672", "Si -0.050 2.046 23.674", "Si 3.812 2.077 21.326", "Si 1.887 5.411 21.327", "Si -1.965 5.410 21.318", "Si -0.040 2.076 21.320", "Si -3.889 6.526 20.536", "Si 1.887 3.193 20.541", "Si -1.964 3.192 20.536", "Si 3.813 -0.141 20.540", "Si -3.880 6.556 18.181", "Si 1.896 3.223 18.185", "Si -1.955 3.222 18.181", "Si 3.821 -0.111 18.184", "Si -0.028 4.338 17.400", "Si 3.821 4.338 17.398", "Si 5.746 1.004 17.397", "Si 1.897 1.005 17.400", "Si -0.020 4.369 15.044", "Si 3.829 4.368 15.043", "Si 5.754 1.035 15.042", "Si 1.905 1.035 15.044", "Si 3.830 2.150 14.258", "Si 1.905 5.484 14.258", "Si -1.944 5.485 14.259", "Si -0.019 2.151 14.259", "Si 3.838 2.180 11.904", "Si 1.913 5.514 11.904", "Si -1.936 5.514 11.904", "Si -0.011 2.180 11.904", "Si -3.860 6.630 11.120", "Si 1.914 3.296 11.120", "Si -1.935 3.296 11.120", "Si -0.011 6.630 11.120", "Si 0.000 0.000 8.770", "Si 1.925 3.334 8.770", "Si -1.925 3.334 8.770", "Si 3.850 0.000 8.770", "Si 0.000 4.445 7.984", "Si 3.850 4.445 7.984", "Si 5.775 1.111 7.984", "Si 1.925 1.111 7.984", "H 0.000 4.445 6.499", "H 3.850 4.445 6.499", "H 5.775 1.111 6.499", "H 1.925 1.111 6.499", "N -0.592 5.998 40.378", "Si 1.657 0.078 40.509", "Si -0.312 4.284 40.523", "Si 4.641 0.382 40.435", "N 1.826 1.842 40.505", "N -1.905 3.523 40.430", "N 2.335 6.187 40.429", "N 3.297 3.844 41.822", "Si 4.880 3.108 41.852", "Si 3.107 5.577 41.887", "Si 1.903 2.807 41.938", "N 4.648 1.368 41.888", "N -2.986 6.249 41.983", "N 0.499 3.856 42.007", "N -0.572 6.045 43.376", "Si 1.686 0.083 43.405", "Si -0.388 4.310 43.406", "Si 4.680 0.414 43.350", "N 1.866 1.824 43.382", "N -1.978 3.569 43.334", "N 2.259 6.071 43.338", "N 3.266 3.826 44.790", "Si 4.867 3.121 44.789", "Si 3.071 5.561 44.797", "Si 1.863 2.786 44.828", "N 4.695 1.380 44.802", "N -3.034 6.278 44.832", "N 0.436 3.798 44.847", "N -0.591 6.037 46.273", "Si 1.659 0.067 46.278", "Si -0.398 4.301 46.281", "Si 4.662 0.408 46.251", "N 1.839 1.807 46.269", "N -1.994 3.583 46.252", "N 2.233 6.054 46.246", "N 3.251 3.810 47.702", "Si 4.850 3.110 47.696", "Si 3.055 5.544 47.696", "Si 1.848 2.772 47.715", "N 4.678 1.369 47.703", "N -3.049 6.262 47.714", "N 0.425 3.791 47.724", "N -0.604 6.023 49.183", "Si 1.645 0.057 49.165", "Si -0.412 4.286 49.168", "Si 4.654 0.391 49.150", "N 1.820 1.797 49.154", "N -2.007 3.566 49.148", "N 2.225 6.039 49.141", "N 3.240 3.794 50.615", "Si 4.838 3.089 50.589", "Si 3.052 5.531 50.589", "Si 1.832 2.762 50.602", "N 4.670 1.345 50.602", "N -3.053 6.256 50.606", "N 0.407 3.780 50.612", "N -0.613 6.010 52.189", "Si 1.636 0.048 52.069", "Si -0.424 4.271 52.068", "Si 4.649 0.376 52.059", "N 1.835 1.779 52.029", "N -2.022 3.577 52.020", "N 2.199 6.006 52.019", "N 3.236 3.788 53.620", "Si 4.842 3.139 53.479", "Si 2.994 5.503 53.480", "Si 1.870 2.722 53.487", "N 4.684 1.425 53.425", "N -3.141 6.222 53.433", "N 0.465 3.716 53.435", "H 5.633 3.572 54.653", "H 2.220 5.972 54.652", "H 1.851 1.821 54.662", "H 4.389 0.978 54.283", "H -2.613 6.195 54.295", "H 0.223 4.189 54.295", "Si 3.552 6.675 39.213", "Si 0.960 2.747 39.252", "Si 5.762 2.547 38.963", "N -0.412 1.728 38.979", "N 4.539 1.314 38.988"]}, "notes_on_the_results": {"warnings": ["At the interface r²SCAN puts P 0.46 eV lower in place of N, so the main values aren't those of its lowest site.", "In r²SCAN a site in the second atomic layer of Si is only 0.07 eV over the interface's lowest and gives a shift of −0.60 eV, so the shift hangs on which is taken.", "In r²SCAN a site in the third atomic layer of Si is only 0.05 eV over the interface's lowest and gives a shift of −0.44 eV, so the shift hangs on which is taken.", "2 of the proposed sites gave no result in DFT, so a lower one may have been lost."]}, "run_times": ["r²SCAN relaxation in our DFT code, 27 runs (165 to 166 atoms): 102 to 345 s each on 16 vCPUs (AMD EPYC).", "search of the dopant's sites with the learned potential PET-MAD (165 atoms): 951 s on 16 vCPUs (AMD EPYC).", "r²SCAN single point in our DFT code, 25 runs (2 to 165 atoms): 4 to 294 s each on 16 vCPUs (AMD EPYC, Intel Xeon).", "r²SCAN relaxation in our DFT code, 7 runs (165 atoms): 6,267 to 13,461 s each on 16 vCPUs (AMD EPYC).", "r²SCAN relaxation in our DFT code, with no result as it passed its time limit, 2 runs: 14,404 s each on 16 vCPUs (AMD EPYC).", "r²SCAN single point in our DFT code, 2 runs (165 atoms): 263 to 284 s each on 32 vCPUs (AMD EPYC).", "r²SCAN single point in our DFT code (165 atoms): 5,833 s on 16 vCPUs (AMD EPYC).", "HSE06 single point in our DFT code, 8 runs (2 to 165 atoms): 7 to 334 s each on 16 vCPUs (AMD EPYC).", "HSE06 single point in our DFT code, 4 runs (165 atoms): 94 to 297 s each on 32 vCPUs (AMD EPYC).", "r²SCAN band edges of a bulk crystal in our DFT code, 4 runs (2 to 14 atoms): 4 to 10 s each on 16 vCPUs (AMD EPYC).", "HSE06 band edges of a bulk crystal in our DFT code, 2 runs (2 to 14 atoms): 6 to 14 s each on 16 vCPUs (AMD EPYC)."]}